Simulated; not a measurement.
{"formula": "Th6Mg23", "space_group": "Fm-3m", "property": "surface energy and work function", "of": {"face": "(1 1 0)", "termination": "half a plane of Mg, with 2 Mg at 0.10 Å beneath it as cut"}, "method": {"name": "r²SCAN on a slab", "program": "dft", "known_error": "In our r²SCAN tests, work functions were 0.2 eV too low on average and up to 0.7 (37 faces of 16 crystals), and five elements' mean surface energies within 21% of measurement; compounds' are untested."}, "notes": ["The surface stress is rough: in our test on one face of a metal, it went from 0.8 to 1.9 N/m with the mesh and the thickness.", "The cut leaves half of one plane on each side, and a face that ends in a whole plane can have very different values.", "The cut breaks 27.7 Th–Mg (3.46 to 3.69 Å) and 22.2 Mg–Mg (2.92 to 3.16 Å) bonds per nm², for the two new faces together.", "The slab is bare and stoichiometric. A learned potential (PET-OMat) chose its cut and starting positions, from which r²SCAN relaxed it. A reconstruction may have been missed, and no other thickness was tried.", "The values leave out spin–orbit coupling."], "caution": "Some of these results are doubtful; see the notes after them.", "structure": {"cell": {"a": 14.291}, "sites": [["Th", "24e", 0.3142, 0, 0], ["Mg", "4a", 0, 0, 0], ["Mg", "24d", 0, 0.25, 0.25], ["Mg", "32f", 0.1199, 0.1199, 0.1199], ["Mg", "32f", 0.3292, 0.3292, 0.3292]], "relaxed_in": "r²SCAN", "starting_structure": "a calculated one from the Materials Project", "slab": {"atoms": 87, "thickness_A": 15.2, "surface_cell": {"a": 10.11, "b": 14.29, "gamma": 90.0}}}, "values": {"surface_energy_J_per_m2": 1.05, "work_function_eV": 3.22, "tensile_surface_stress_averaged_over_directions_N_per_m": 0.7, "outer_atoms_move_out_from_slab_middle_A": {"Mg": -0.17}}, "ground_state": {"method": "r²SCAN", "program": "dft", "energy_above_hull_meV_per_atom": 0, "magnetic_order": "none"}, "notes_on_the_results": {"notes": ["Relaxing forms new Mg–Mg bonds of 3.08 Å in place of severed ones.", "It moves Mg atoms by up to 2.3 Å, so the values are of a face that has rearranged, and may no longer end as it was cut.", "Another cut of this face gives 0.97 J/m², as the mean of its two sides.", "Another cut of this face gives 0.98 J/m², as the mean of its two sides."]}, "run_times": {"this_property": ["The learned potential PET-OMat, first guess at the structure, which DFT may not use (29 atoms): 11 s on 4 vCPUs (AMD EPYC).", "The learned potential PET-OMat, screening and relaxations of candidate slabs, 4 runs: from 1.8 min (at most 112 atoms, 1 face) to 6.0 min (at most 192 atoms, 3 faces) on 16 vCPUs (AMD EPYC), summing to 12 min.", "r²SCAN relaxation in a fixed cell, 7 runs (cell with vacuum): from 46 s (58 atoms, 16 k-points, 6 steps) to 5.8 min (87 atoms, 12 k-points, 6 steps) on 16 vCPUs, summing to 22 min.", "r²SCAN single point, 10 runs: from 41 s to 2.2 min (both of those: 58 atoms, 36 k-points, cell with vacuum) on 16 vCPUs, summing to 13 min.", "Together these used 13 vCPU-hours.", "These runs were for 7 cuts of its faces together."]}}